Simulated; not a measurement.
{"formula": "CaTi4(AsO4)6", "space_group": "R-3", "property": "electric field gradients and quadrupole couplings", "method": {"name": "r²SCAN", "program": "dft", "known_error": "In our tests on 74 crystals, 83 quadrupole couplings of various elements lay typically 10% from the measured ones, and within 25% four times in five, though small ones can be far off."}, "notes": ["The gradients are for atoms at rest. Vzz is the tensor's principal value of largest size. A coupling is the size of eQVzz/h, for the isotope's tabulated quadrupole moment Q (Stone, IAEA, INDC(NDS)-0833, 2021). A site's number counts its element's sites in the structure's order.", "The remaining notes are on the crystal's structure and ground state.", "In a wide-gap oxide of Ti, V, Nb, Ta, Mo or W, the gap in r²SCAN is typically 0 to 15% below the measured edge of absorption, by our tests."], "caution": "Some of these results are doubtful; see the notes after them.", "values": {"sites": {"Ca": {"Vzz_1e21_V_per_m2": -5.44, "asymmetry": 0.0, "isotope": "43Ca", "quadrupole_coupling_size_MHz": 5.37, "highest_NQR_line_MHz": 1.15}, "Ti1": {"Vzz_1e21_V_per_m2": -0.44, "asymmetry": 0.0, "isotope": "49Ti", "quadrupole_coupling_size_MHz": 2.63, "highest_NQR_line_MHz": 0.564}, "Ti2": {"Vzz_1e21_V_per_m2": 1.18, "asymmetry": 0.0, "isotope": "49Ti", "quadrupole_coupling_size_MHz": 7.04, "highest_NQR_line_MHz": 1.51}, "As": {"Vzz_1e21_V_per_m2": -2.6, "asymmetry": 1.0, "isotope": "75As", "quadrupole_coupling_size_MHz": 19.6, "highest_NQR_line_MHz": 11.3}, "O1": {"Vzz_1e21_V_per_m2": 12.7, "asymmetry": 0.13, "isotope": "17O", "quadrupole_coupling_size_MHz": 7.84, "highest_NQR_line_MHz": 2.34}, "O2": {"Vzz_1e21_V_per_m2": 12.8, "asymmetry": 0.35, "isotope": "17O", "quadrupole_coupling_size_MHz": 7.94, "highest_NQR_line_MHz": 2.33}, "O3": {"Vzz_1e21_V_per_m2": 13.2, "asymmetry": 0.08, "isotope": "17O", "quadrupole_coupling_size_MHz": 8.19, "highest_NQR_line_MHz": 2.45}, "O4": {"Vzz_1e21_V_per_m2": 13.3, "asymmetry": 0.12, "isotope": "17O", "quadrupole_coupling_size_MHz": 8.22, "highest_NQR_line_MHz": 2.46}}}, "structure": {"cell": {"a": 8.62, "c": 22.641}, "sites": [["Ca", "3a", 0, 0, 0], ["Ti", "6c", 0, 0, 0.1452], ["Ti", "6c", 0, 0, 0.3578], ["As", "18f", 0.0049, 0.2836, 0.7474], ["O", "18f", -0.0027, 0.185, 0.8125], ["O", "18f", 0.0214, 0.1827, 0.0841], ["O", "18f", 0.0854, 0.2163, 0.4025], ["O", "18f", 0.09, 0.2122, 0.6943]], "relaxed_in": "r²SCAN", "starting_structure": "a guess, made by putting other elements into another crystal's structure, and relaxing or resizing it with learned potentials"}, "ground_state": {"method": "r²SCAN", "program": "dft", "energy_above_hull_meV_per_atom": 0, "magnetic_order": "none"}, "notes_on_the_results": {"notes": ["By Löwdin's projections, As's p orbital along the axis of Vzz holds 0.64 electrons, and the two across it 0.65 each on average. These counts move charge from anions to cations, so they compare only between sites with like neighbours, and to about 0.03 electron. In our tests an imbalance of under 0.2 electron followed the gradient poorly.", "Where the asymmetry is near 1, Vzz's sign and axis say little."]}, "run_times": {"this_property": ["r²SCAN single point with electric field gradients (35 atoms, 98 k-points): 12 s on 16 vCPUs (AMD EPYC).", "r²SCAN single point (35 atoms, 98 k-points): 22 s on 16 vCPUs (AMD EPYC).", "Together these used 9.1 vCPU-minutes."]}}